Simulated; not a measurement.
{"formula": "Cu2C5NH4SCl", "space_group": "Pc", "property": "Pockels effect", "method": {"name": "r²SCAN perturbation theory for χ⁽²⁾, the Raman tensors, the Born charges and the vibrations at Γ, in a clamped cell at 0 K and at low optical frequency", "program": "The DFT code, with our own scripts for combining those by Veithen, Gonze and Ghosez's formula", "known_error": "The error of these figures isn't known, since our tests against measurement counted no such run."}, "notes": ["The remaining notes are on the crystal's structure and ground state.", "r²SCAN binds monovalent Cu in halides too weakly against divalent Cu and the metal, by 0.3 to 0.5 eV for each Cu atom in our tests against measurement. So it makes the real CuCl, CuBr and CuI unstable, and halides with less Cu too stable.", "r²SCAN puts Cu's and Ag's filled d levels too high, so such a compound's gap is typically 0.6 to 1.1 eV too narrow, and can close."], "caution": "Some of these results are doubtful; see the notes after them.", "structure": {"cell": {"a": 3.882, "b": 7.864, "c": 11.383, "beta": 93.38}, "sites": [["N", "2a", 0, 0.2399, 0], ["H", "2a", 0.1807, 0.3729, 0.3918], ["H", "2a", 0.217, 0.3178, 0.8479], ["H", "2a", 0.7166, 0.4919, 0.2127], ["H", "2a", 0.7776, 0.1915, 0.1576], ["Cu", "2a", 0.0265, 0.0065, 0.468], ["Cu", "2a", 0.4407, 0.1248, 0.6734], ["C", "2a", 0.0864, 0.466, 0.4523], ["C", "2a", 0.1075, 0.3621, 0.9281], ["C", "2a", 0.83, 0.4592, 0.131], ["C", "2a", 0.8628, 0.2908, 0.1001], ["C", "2a", 0.9465, 0.4146, 0.5568], ["S", "2a", 0.9274, 0.199, 0.6001], ["Cl", "2a", 0.4499, 0.0492, 0.3305]], "relaxed_in": "r²SCAN", "starting_structure": "a measured one from the Crystallography Open Database"}, "values": {"largest_r_pm_per_V": null, "largest_n3r_pm_per_V": null, "largest_n3r_over_the_permittivity_along_the_field_pm_per_V": null}, "ground_state": {"method": "r²SCAN", "program": "dft", "energy_above_hull_meV_per_atom": 238, "magnetic_order": "none"}, "notes_on_the_results": {"notes": ["This run failed a check, so its figures are only in these notes, as calculated, and aren't given as values. The polar vibrations' springs are so weak, above all that of the one at 42 cm⁻¹, that an error of 0.06 eV/Å² in the force constants could change the result by more than a quarter. That vibration's kinetic energy is 73% Cu and 12% S.", "The electrons' response keeps r²SCAN's own gap, which is about 1.6 eV on its k-mesh, though a mesh can miss the band edges. The cell is clamped, as above its acoustic resonances, so the part that a piezoelectric strain adds is left out.", "r in pm/V, with its electrons' and its ions' parts in brackets, and x along a, y along b and z normal to both: r₅₁ = +3.04 (−2.14, +5.18), r₁₁ = +2.69 (+0.45, +2.25), r₄₂ = −2.02 (−1.14, −0.88), r₅₃ = +1.96 (−0.42, +2.38), r₂₃ = −1.86 (−0.82, −1.03), r₃₃ = −1.23 (−1.61, +0.38), and the other independent entries are smaller.", "The largest coefficient for any polarisation of the light and direction of the field is 4.94 pm/V, for light polarised at θ = 54° from z and φ = 0° from x, and a field at θ = 79° from z and φ = 0° from x. The clamped permittivity along that field is 6.55.", "Of that coefficient, taken as positive, the electrons give −2.32 pm/V and the ions +7.27. The ions' largest parts come from the vibrations at 74 cm⁻¹ (+3.48 pm/V, with its kinetic energy 45% on Cl, 29% on Cu and 15% on C), 42 cm⁻¹ (+1.92 pm/V, with 73% on Cu and 12% on S) and 104 cm⁻¹ (+1.17 pm/V, with 42% on Cl, 38% on Cu and 12% on C). An assumed error of 0.06 eV/Å² in the force constants could change the largest r by about 1.26 pm/V.", "The electrons' refractive index n at low frequency is 1.878 for light polarised at θ = 44° from z and φ = 0° from x; 2.023 at θ = 46° from z and φ = 180° from x; 2.247 along b (x lies along a, and z is normal to a and b). A field E changes the refractive index n by −n³rE/2.", "The product n³r reaches 33.0 pm/V, for about the same light and field as r.", "The ratio of n³r to the clamped permittivity along the field reaches 5.17 pm/V, for light polarised at θ = 57° from z and φ = 0° from x, and a field at θ = 83° from z and φ = 180° from x. There n is 1.885, the clamped permittivity is 6.09, and r is 4.71 pm/V, of which the electrons give −1.49 pm/V and the ions +6.20. The ions' largest parts come from the vibrations at 74 cm⁻¹ (+3.01 pm/V, with its kinetic energy 45% on Cl, 29% on Cu and 15% on C) and 42 cm⁻¹ (+1.48 pm/V, with 73% on Cu and 12% on S). An assumed error of 0.06 eV/Å² in the force constants could change the r in the largest n³r over the permittivity by about 1.04 pm/V.", "The groups that contain hydrogen are held in one orientation here. In a real crystal such groups often turn or are disordered, which can average their share of the effect away. Copper's filled 3d levels lie too high in r²SCAN, which often makes the gap far too narrow, so the electrons' response may be several times too large."]}, "run_times": {"this_property": ["r²SCAN DFPT Raman tensors and χ⁽²⁾ with their ground state (28 atoms, 36 k-points, 96-point k-mesh for the density and further k-points of its own for the field's response): 4.2 min on 16 vCPUs (Intel Xeon).", "r²SCAN DFPT Γ-point phonons, permittivity and Born charges with their ground state (28 atoms, 48 k-points, further k-points of its own for the field's response): 3.1 min on 16 vCPUs (Intel Xeon).", "Together these used 2.0 vCPU-hours."]}}